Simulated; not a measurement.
{"formula": "Sr2Cu2HfSe5", "space_group": "C2/m", "property": "relaxed structure and formation energy", "method": {"name": "r²SCAN", "program": "dft", "known_error": "On compounds other than oxides and halides in our tests, it missed measured formation enthalpies by 0.06 eV per atom and volumes by 1.6% on average. Its competing phases and elements may have used any of our builds. Put on one zero, their energies agreed within 0.13 meV per atom in nine of ten, but about one magnetic run in fifty ended in another state."}, "notes": ["A learned potential took the relaxation's first steps, and DFT finished it. No distortion of lower symmetry was looked for, except any that an order of spins or orbitals brings, so the crystal may be unstable against one.", "The values with spin–orbit coupling rest on a further run, with no atom moved. All the others leave it out.", "The hull is built from a list of measured and predicted phases of these elements, in the same method. Most of those were relaxed by a learned potential and then loosely by DFT, which in a few left the potential's cell as it was.", "In our tests the cohesive energies of 22 transition metals missed by 0.4 eV per atom on average, and a compound carries its elements' errors in proportion.", "A label such as Se1 counts that element's sites, in the structure's order.", "Our list of phases has no other structure of this formula, so none was compared.", "r²SCAN puts Cu's and Ag's filled d levels too high, so such a compound's gap is typically 0.6 to 1.1 eV too narrow, and can close."], "caution": "Some of these results are doubtful; see the notes after them.", "structure": {"cell": {"a": 13.548, "b": 4.031, "c": 9.557, "beta": 116.21}, "sites": [["Sr", "4i", 0.171, 0, 0.7035], ["Cu", "4i", 0.446, 0, 0.7132], ["Hf", "2a", 0, 0, 0], ["Se", "2d", 0, 0.5, 0.5], ["Se", "4i", 0.1551, 0, 0.2979], ["Se", "4i", 0.3821, 0, 0.0532]], "relaxed_in": "r²SCAN", "before_relaxation": {"source": "a calculated one, made by putting other elements into a structure from the Materials Project or the Crystallography Open Database and relaxing it with the learned potential PET-OMat", "space_group": "C2/m", "cell": {"a": 13.521, "b": 4.054, "c": 9.603, "beta": 116.24}, "sites": [["Sr", "4i", 0.1699, 0, 0.7052], ["Cu", "4i", 0.4467, 0, 0.7168], ["Hf", "2a", 0, 0, 0], ["Se", "2d", 0, 0.5, 0.5], ["Se", "4i", 0.1555, 0, 0.2978], ["Se", "4i", 0.38, 0, 0.0514]]}}, "values": {"formation_energy_eV_per_atom": -1.453, "energy_above_hull_meV_per_atom": 11, "cohesive_energy_eV_per_atom": 4.49, "band_gap_eV": 0.28, "gap_is_direct": false, "least_direct_gap_eV": 0.51, "density_g_per_cm3": 6.21, "volume_Å3_per_atom": 23.41, "magnetic_order": "none", "formation_energy_with_spin_orbit_eV_per_atom": -1.451, "band_gap_with_spin_orbit_eV": 0.24, "least_direct_gap_with_spin_orbit_eV": 0.47, "dimensions_of_bonding": 3, "is_polar": false, "nearest_neighbours_Å": {"Cu–Se": 2.41, "Hf–Se": 2.69, "Sr–Se": 3.04}, "neighbours": {"Sr": "8 Se at 3.04 to 3.79 Å and 3 Cu (1 at 3.68 and 2 at 3.69 Å) [1 more Se at 4.41 Å]", "Cu": "4 Se (3 at 2.41 and 1 at 2.45 Å) and 2 Hf at 3.22 Å [CuSe₄ tetrahedron, angles 104 to 113°]", "Hf": "6 Se (2 at 2.69 and 4 at 2.76 Å) and 4 Cu at 3.22 Å [HfSe₆ octahedron, angles 86 to 94°]", "Se1": "2 Cu at 2.45 Å (180° apart) and 4 Sr at 3.04 Å", "Se2": "2 Cu at 2.41 Å (113° apart), 1 Hf at 2.69 Å and 3 Sr (2 at 3.11 and 1 at 3.79 Å)", "Se3": "1 Cu at 2.41 Å, 2 Hf at 2.76 Å and 3 Sr (1 at 3.30 and 2 at 3.39 Å)"}, "lowest_mixture_of_other_formulas": [{"formula": "Cu2HfSe3", "space_group": "C2/m", "share_of_atoms": 0.6, "formation_energy_eV_per_atom": -0.857, "structure_is_by_analogy": true}, {"formula": "SrSe", "space_group": "Fm-3m", "share_of_atoms": 0.4, "formation_energy_eV_per_atom": -2.376, "structure_is_from": "the Materials Project"}], "energy_above_that_mixture_meV_per_atom": 11}, "notes_on_the_results": {"notes": ["With a gap as narrow as this crystal's, r²SCAN can put the wrong valley lowest, as it does in Ge.", "Through its 8 Se, Sr shares faces with 2 Sr, edges with 5 Sr, 5 Cu and 3 Hf, and corners with 2 Sr, 3 Cu and 3 Hf. Through its 4 Se, Cu shares edges with 5 Sr and 2 Hf, and corners with 3 Sr and 3 Cu (Cu–Se–Cu 113 to 180°). Through its 6 Se, Hf shares edges with 6 Sr, 4 Cu and 2 Hf, and corners with 6 Sr.", "The formation energy is relative to fcc Sr (ferromagnetic in r²SCAN, unlike the real metal; the moments lower that metal by about 8 meV per Sr atom), fcc Cu, hcp Hf and trigonal Se.", "No moments survive from a start with parallel spins.", "The band gap is indirect, from Γ to the zone-boundary point k = (1, 0, 0). The least direct gap lies at Γ. Here k is in the reciprocal axes of the conventional cell."]}, "run_times": {"relaxation_and_ground_state": ["The learned potential PET-MAD, first guess at the structure, which DFT may not use (10 atoms): 12 s on 4 vCPUs (Intel Xeon).", "r²SCAN single point, 6 runs (10 atoms): from 11 s (54 k-points, light settings) to 36 s (192 k-points) on 4 vCPUs (AMD EPYC), summing to 2.2 min.", "r²SCAN relaxation (10 atoms, 108 k-points, 5 steps): 15 s on 16 vCPUs (AMD EPYC).", "r²SCAN single point with band energies (10 atoms, 108 k-points, bands at 179 k-points): 17 s on 16 vCPUs (AMD EPYC).", "r²SCAN single point with band energies, 2 runs (10 atoms, 108 k-points): 21 s (bands at 11 k-points) and 23 s (bands at 22 k-points) on 4 vCPUs (AMD EPYC).", "r²SCAN+SOC single point with band energies (10 atoms, 54 k-points, bands at 12 k-points): 15 s on 16 vCPUs (AMD EPYC).", "Together these used 25 vCPU-minutes."]}}